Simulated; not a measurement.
{"formula": "Sc4Bi2AsSe", "space_group": "P2/m", "property": "Bader charges", "method": {"name": "r²SCAN, with Bader's analysis of the density", "program": "our DFT code", "known_error": "In our tests on over 100 crystals, our DFT code's and VASP's mean charges of an element differed by 0.01 e in the median, and by about 0.3 e at most, in perchlorates, where our DFT code's match a calculation with all the electrons."}, "notes": ["A Bader charge is not an oxidation state: in a salt it's usually smaller, and in an alloy it also counts how the atoms share the space.", "Our own script averages the atoms' charges, and gives any maximum of the density on a bond between two like atoms of a non-metal or metalloid to those atoms.", "Electrons between the atoms, as in an electride, count as an atom's unless the density has a maximum there.", "The values leave out spin–orbit coupling."], "values": {"mean_charges_e": {"Sc": 1.59, "Bi": -1.5, "As": -1.85, "Se": -1.51}, "mean_basin_volumes_Å3": {"Sc": 12.1, "Bi": 38.5, "As": 32.4, "Se": 31.2}}, "structure": {"cell": {"a": 6.978, "b": 4.032, "c": 7.099, "beta": 109.06}, "sites": [["Sc", "2m", 0.2361, 0, 0.7242], ["Sc", "2n", 0.2515, 0.5, 0.2724], ["Bi", "1a", 0, 0, 0], ["Bi", "1e", 0.5, 0.5, 0], ["As", "1f", 0, 0.5, 0.5], ["Se", "1g", 0.5, 0, 0.5]], "relaxed_in": "r²SCAN", "starting_structure": "a calculated one from the Alexandria database"}, "ground_state": {"method": "r²SCAN", "program": "our DFT code", "energy_above_hull_meV_per_atom": 52, "magnetic_order": "none"}, "run_times": {"this_property": ["Our DFT code, r²SCAN single point with Bader charges (8 atoms, 432 k-points): 17 s on 16 vCPUs (AMD EPYC)."]}}